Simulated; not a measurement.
{"formula": "MnIrO6", "space_group": "C2", "property": "Bader charges", "method": {"name": "r²SCAN+rVV10, with Bader's analysis of the density", "program": "our DFT code", "known_error": "In our tests on over 100 crystals, our DFT code's and VASP's mean charges of an element differed by 0.01 e in the median, and by about 0.3 e at most, in perchlorates, where our DFT code's match a calculation with all the electrons."}, "notes": ["A Bader charge is not an oxidation state: in a salt it's usually smaller, and in an alloy it also counts how the atoms share the space.", "Our own script averages the atoms' charges, and gives any maximum of the density on a bond between two like atoms of a non-metal or metalloid to those atoms.", "The values leave out spin–orbit coupling.", "The remaining notes are on the crystal's structure and ground state.", "The ground state's band edges weren't searched for again with spin–orbit coupling, so its gap with that may be too wide. The ground state's two gaps alone don't show whether spin–orbit coupling has inverted the bands.", "Without a U, the gap in r²SCAN+rVV10 of a compound with moments on an open d shell can be several times too narrow.", "With spin–orbit coupling a gap in r²SCAN+rVV10 is usually too narrow, unless the bands are inverted, so it needn't be nearer the real one than the gap without.", "r²SCAN+rVV10 can choose the wrong magnetic order, or give one to a crystal that really has none."], "caution": "The crystal's structure or ground state is in some doubt; see the notes after the results.", "structure": {"cell": {"a": 5.038, "b": 8.64, "c": 4.813, "beta": 111.25}, "sites": [["Mn", "2a", 0, 0, 0], ["Ir", "2a", 0, 0.6665, 0], ["O", "4c", 0.1816, 0.835, 0.2403], ["O", "4c", 0.233, 0.6425, 0.774], ["O", "4c", 0.2281, 0.0243, 0.7741]], "relaxed_in": "r²SCAN+rVV10", "starting_structure": "a calculated one from the Open Quantum Materials Database"}, "values": {"mean_charges_e": {"Mn": 2.01, "Ir": 2.46, "O": -0.74}, "mean_basin_volumes_Å3": {"Mn": 6.5, "Ir": 10.1, "O": 13.5}}, "ground_state": {"method": "r²SCAN+rVV10", "program": "our DFT code", "energy_above_hull_meV_per_atom": 345, "magnetic_order": "antiferromagnetic"}, "notes_on_the_results": {"notes": ["The remaining notes are on the crystal's structure and ground state.", "Against the structure on which the magnetic orders were first compared, the lowest one's relaxation strains the crystal by up to 1.1% and shifts atoms by up to 0.09 Å."]}, "run_times": {"this_property": ["Our DFT code, r²SCAN+rVV10 single point with Bader charges (32 atoms, 300 k-points, spin-polarised): 4.4 min on 16 vCPUs (AMD EPYC)."]}}